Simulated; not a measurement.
{"formula": "BaZn13", "space_group": "Fm-3c", "property": "a calculation that gave no result", "of": {"calculation": "the Boltzmann equation for a metal", "settings": {"spin-orbit": false, "functional": "r2SCAN"}}, "method": {"name": "An attempt at harmonic phonons and their coupling to the electrons by linear response in r²SCAN, without spin–orbit coupling, and then at the Boltzmann equation", "program": "dft"}, "structure": {"cell": {"a": 12.192}, "sites": [["Ba", "8a", 0.25, 0.25, 0.25], ["Zn", "8b", 0, 0, 0], ["Zn", "96i", 0, 0.1194, 0.1786]], "relaxed_in": "r²SCAN", "starting_structure": "a calculated one from the Materials Project"}, "ground_state": {"method": "r²SCAN", "program": "dft", "energy_above_hull_meV_per_atom": 0, "magnetic_order": "none"}, "notes_on_the_results": {"notes": ["No value is given. The calculation needed more memory than a run is given here."]}, "run_times": {"this_calculation": ["r²SCAN single point (28 atoms, 3×3×3 k-mesh): 13 s on 4 vCPUs (Intel Xeon).", "r²SCAN single point (28 atoms, 6×6×6 k-mesh): 14 s on 16 vCPUs (AMD EPYC).", "r²SCAN relaxation (28 atoms, 5×5×5 k-mesh, 2 steps): 10 s on 16 vCPUs (AMD EPYC).", "r²SCAN DFPT electron–phonon coupling with its ground state, Boltzmann resistivity and Eliashberg equations, out of memory (28 atoms, 108 k-points, 4-point q-mesh): 3.3 h on 60 vCPUs (Intel Xeon).", "r²SCAN DFPT electron–phonon coupling with its ground state, Boltzmann resistivity and Eliashberg equations, out of memory (28 atoms, 108 k-points, 4-point q-mesh): 2.5 h on 60 vCPUs (Intel Xeon).", "Together these used 349 vCPU-hours."]}}